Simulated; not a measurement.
{"formula": "AgS2Cl", "space_group": "C2/m", "property": "effective masses", "method": {"name": "r²SCAN+rVV10 without spin–orbit coupling or phonons, as the bare bands' conductivity masses, averaged over each edge's carriers at 300 K", "program": "The DFT code and BoltzTraP2 26.3.1", "known_error": "In our tests against HSE06 with spin–orbit coupling, r²SCAN's mean masses were 8% off for the electrons of 12 semiconductors and 13% off for the holes of nine, which were mostly too light."}, "notes": ["The layers lie in the bc plane.", "A carrier's mass is the harmonic mean over directions.", "The distance to the next band is the least at one k-point, among the states within 0.1 eV of the edge.", "Coordinates of k are in the reciprocal axes of the conventional cell.", "The remaining notes are on the crystal's structure and ground state.", "r²SCAN+rVV10 puts Cu's and Ag's filled d levels too high, so such a compound's gap is typically 0.6 to 1.1 eV too narrow, and can close."], "structure": {"cell": {"a": 13.352, "b": 3.919, "c": 7.434, "beta": 113.02}, "sites": [["Ag", "2a", 0, 0, 0], ["Ag", "2d", 0, 0.5, 0.5], ["S", "4i", 0.1568, 0, 0.5321], ["S", "4i", 0.1881, 0, 0.3025], ["Cl", "4i", 0.411, 0, 0.1398]], "relaxed_in": "r²SCAN+rVV10", "starting_structure": "a calculated one from the Alexandria database"}, "values": {"electron_mass_mₑ": 0.37, "electron_masses_by_direction_mₑ": {"at 15° from the normal to the ab plane": 0.19, "along b": 0.39, "at 15° from a": 3.4}, "electron_mass_within_layers_mₑ": 0.34, "electron_density_of_states_mass_mₑ": 0.79, "effective_density_of_conduction_states_at_300_K_per_cm3": 1.8e+19, "conduction_bottom_at": "zone-boundary point k = (0, 0, 0.5)", "distance_to_the_next_conduction_band_eV": 0.72, "hole_mass_mₑ": 0.4, "hole_masses_by_direction_mₑ": {"at 19° from [101]": 0.2, "along b": 0.46, "at 15° from [10−1]": 2.9}, "hole_mass_within_layers_mₑ": 0.55, "hole_density_of_states_mass_mₑ": 0.64, "effective_density_of_valence_states_at_300_K_per_cm3": 1.3e+19, "valence_top_at": "zone-boundary point k = (1, 0, 0)", "distance_to_the_next_valence_band_eV": 0.26}, "ground_state": {"method": "r²SCAN+rVV10", "program": "dft", "energy_above_hull_meV_per_atom": 37, "magnetic_order": "none"}, "notes_on_the_results": {"notes": ["The remaining notes are on the crystal's structure and ground state.", "The crystal's relaxation began in space group P-1 with 8 atoms in the primitive cell, and ended within 0.03 Å of the higher symmetry of space group C2/m."]}, "run_times": {"this_property": ["r²SCAN+rVV10 single point with band energies, 5 runs (8 atoms, 160 k-points): from 9 s (bands at 268 k-points) to 24 s (bands at 286 k-points) on 16 vCPUs (Intel Xeon), summing to 64 s.", "BoltzTraP2, band interpolation and Boltzmann transport (8 atoms, 3 bands, 682 irreducible k-points): 10 s on 4 vCPUs (AMD EPYC).", "Together these used 18 vCPU-minutes."]}}